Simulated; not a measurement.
{"formula": "Pb2SnSe3", "space_group": "Immm", "property": "effective masses", "method": {"name": "r²SCAN+rVV10 without spin–orbit coupling or phonons, as the bare bands' conductivity masses, averaged over each edge's carriers at 300 K", "program": "The DFT code and BoltzTraP2 26.3.1", "known_error": "Our tests don't cover masses that fail their checks, or that are from a gap under 0.1 eV."}, "notes": ["The remaining notes are on the crystal's structure and ground state.", "The ground state's two gaps alone don't show whether spin–orbit coupling has inverted the bands.", "Without spin–orbit coupling, the gap in r²SCAN+rVV10 of a compound of Pb, Bi or Po can be far wider than the real one, as it is in PbTe and Bi₂Te₃."], "caution": "Some of these results are doubtful; see the notes after them.", "values": {"electron_mass_mₑ": null, "hole_mass_mₑ": null}, "structure": {"cell": {"a": 4.306, "b": 6.093, "c": 12.928}, "sites": [["Pb", "4i", 0, 0, 0.3323], ["Sn", "2a", 0, 0, 0], ["Se", "2d", 0.5, 0, 0.5], ["Se", "4j", 0.5, 0, 0.1617]], "relaxed_in": "r²SCAN+rVV10", "starting_structure": "a calculated one from the Alexandria database"}, "ground_state": {"method": "r²SCAN+rVV10", "program": "dft", "energy_above_hull_meV_per_atom": 19, "magnetic_order": "none"}, "notes_on_the_results": {"notes": ["Carrier masses, by BoltzTraP2 on the DFT code's bands in r²SCAN+rVV10 without spin–orbit coupling, whose gap is 0.09 eV. They are averaged over the carriers in all of a band edge's valleys at 300 K, with one relaxation time. Below, k is in the reciprocal axes of the conventional cell. The figures in these notes are only a guide, and aren't given as values.", "Electrons, whose edge lies at the zone-boundary point k = (0.5, 0.5, 0): 0.12 mₑ along a, 0.13 along b and 0.14 along c, with a harmonic mean of 0.13. Their density-of-states mass, with all bands and valleys, is 0.24 mₑ. At the edge's own wavevector, the next band lies 1.14 eV higher. Among the states within 0.1 eV of the edge, that vertical distance falls to about 1.02 eV.", "Holes, whose edge lies at the zone-boundary point k = (0.5, 0.5, 0): 0.084 mₑ along b, 0.090 along a and 0.10 along c, with a harmonic mean of 0.091. Their density-of-states mass, with all bands and valleys, is 0.14 mₑ. At the edge's own wavevector, the next band lies 1.27 eV lower. Among the states within 0.1 eV of the edge, that vertical distance falls to about 1.17 eV.", "With a gap under 0.1 eV the masses are unsure, since a slight error in the levels could close it, or change a light mass greatly."]}, "run_times": {"this_property": ["r²SCAN+rVV10 single point with band energies (6 atoms, 135 k-points, bands at 65 k-points): 33 s on 4 vCPUs (Intel Xeon).", "r²SCAN+rVV10 single point with band energies, 5 runs (6 atoms, 135 k-points): from 9 s (bands at 180 k-points) to 28 s (bands at 262 k-points) on 16 vCPUs, summing to 76 s.", "BoltzTraP2, band interpolation and Boltzmann transport (6 atoms, 2 bands, 744 irreducible k-points): 28 s on 4 vCPUs (Intel Xeon).", "Together these used 24 vCPU-minutes."]}}